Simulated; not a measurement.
{"formula": "Fr2PuI6", "space_group": "Fm-3m", "property": "refractive index and optical absorption", "method": {"name": "r²SCAN+rVV10 by independent particles, moved to HSE06's gap, without excitons, local fields, phonons or spin–orbit coupling", "program": "dft", "known_error": "We have no test on magnets, and in our tests on 54 other crystals with direct gaps over 1.2 eV, it missed the refractive index measured below the gap by 3% on average."}, "notes": ["In a magnet one shift for all transitions is crude, and those within an ion's own shell, which colour many such crystals, are missing. Its magnetic order, with its orbitals, has less symmetry than the given structure, and so adds to any difference between polarisations. Domains, or warmth, would average that part out. With Pu, spin–orbit coupling could lower the edge by anything from almost nothing to about 1.2 eV, and no value from this spectrum is corrected for that. If p, d or f levels of Pu and I form a band edge, spin–orbit coupling mixes them, which can brighten a weak or forbidden transition, though not one that parity forbids, and can shrink the spread between polarisations. r²SCAN+rVV10 misplaces the f levels of Pu, so the transitions from or to them are unreliable.", "Spin–orbit coupling, which is left out, splits a partly filled f shell, and may change the gap and this spectrum markedly.", "The onsets share the error of HSE06's gap. We have no test on such magnets, and in our tests on four magnetic dioxides of actinides HSE06 missed the measured gap by 0.3 eV on average.", "The remaining notes are on the crystal's structure and ground state.", "Nearly all the compounds of Fr from which the hull is built are copies of like elements' compounds, so a missing competing phase is likelier than usual.", "A partly filled 5f shell has several states in r²SCAN, and a calculation can end in one that is up to 0.1 eV per atom above the lowest, with another gap and another ranking of the magnetic orders.", "r²SCAN puts the filled 5f levels of plutonium too high and the empty ones too low, so the real gap may be much wider than r²SCAN's, as it was by 1.5 to 2 eV in our tests of three dioxides.", "r²SCAN+rVV10 can choose the wrong magnetic order, or give one to a crystal that really has none."], "caution": "Some of these results are doubtful; see the notes after them.", "structure": {"cell": {"a": 11.83}, "sites": [["Fr", "8c", 0.25, 0.25, 0.25], ["Pu", "4a", 0, 0, 0], ["I", "24e", 0.2524, 0, 0]], "relaxed_in": "r²SCAN+rVV10", "starting_structure": "a guess, made by putting other elements into another crystal's structure, with its cell estimated from like compounds, by learned potentials and a fit to DFT's volumes"}, "values": {"refractive_index_at_long_wavelengths": 2.18, "electronic_permittivity": 4.77, "refractive_index_at_589_nm": 1.98, "abbe_number": null, "onset_of_direct_absorption_at_1_per_μm_eV": 1.4, "onset_above_band_gap_eV": 0.14, "onset_of_direct_absorption_at_10_per_μm_eV": 1.69, "direct_absorption_at_589_nm_per_μm": 8.8, "efficiency_of_an_ideal_solar_cell_0.5_μm_thick_by_direct_absorption_percent": 29.2}, "ground_state": {"method": "r²SCAN+rVV10", "program": "dft", "energy_above_hull_meV_per_atom": 0, "magnetic_order": "antiferromagnetic"}, "notes_on_the_results": {"notes": ["Every transition is moved up by 0.65 eV, which makes the least direct gap 1.31 eV, as in HSE06. The band gap in HSE06 is 1.27 eV, and without phonons nothing is absorbed between the two.", "The transition across r²SCAN+rVV10's least direct gap is forbidden or nearly so: its Kane energy 2|p|²/m is under 0.01 eV. No transition at that point up to 3.0 eV higher has a mean Kane energy of 1 eV.", "Some polarisation reaches 1 per μm at 1.37 eV, and at 1.55 eV all of them do, a spread of 0.19 eV.", "Up to 8 eV, the mean ε₂, smoothed by 0.1 eV, has peaks of 2.3 at 1.9 eV, 1.8 at 2.9 eV, 2.7 at 4.6 eV and 2.4 at 5.6 eV.", "Light of 589 nm lies above the direct gap, so the index there is the real part of a complex one, which we haven't tested and which can change fast with the wavelength. The mean index doesn't rise from 656 nm to 486, where it is 2.37 and 2.13, so it has no Abbe number.", "Sunlight (AM1.5G) offers 36.9 mA/cm² above the band gap of 1.27 eV, of which a film 500 nm thick on a mirror, with no reflection at its front, absorbs 32.8. With only the radiative loss of a perfect absorber with that gap, a film's efficiency would be 29.2%.", "The order of its spins splits polarisations that the given structure makes alike, so the spread of the onsets is unsure, and the birefringence may owe something to that order.", "The remaining notes are on the crystal's structure and ground state.", "The ground state's moments on plutonium are the spins alone, without the orbital moments that spin–orbit coupling brings. The real moments on plutonium, and their order, may be quite different, or they may vanish.", "In its magnetic order, a distortion strains the crystal by up to 0.7%, which is averaged out in the structure that is given.", "The ground state's band edges weren't searched for again with spin–orbit coupling, so its gap with that may be too wide."]}, "run_times": {"this_property": ["HSE06 single point with band energies, 2 runs (18 atoms, 4 k-points, bands at 3 k-points, spin-polarised): 7.4 to 11 min each on 32 vCPUs.", "PBEsol+U single point, 2 runs (18 atoms, 4 k-points, spin-polarised): 18 to 71 s each on 4 vCPUs (AMD EPYC).", "PBEsol+U single point (18 atoms, 4 k-points, spin-polarised): 89 s on 16 vCPUs (AMD EPYC).", "PBEsol+U search for the lowest filling of the orbitals (18 atoms, 4 k-points, spin-polarised, light settings): 18 min on 4 vCPUs (AMD EPYC).", "PBEsol+U single point, with its SCF unconverged, 2 runs (18 atoms, 4 k-points, spin-polarised): 1.7 to 3.0 min each on 4 vCPUs (AMD EPYC).", "r²SCAN+rVV10 single point with independent-particle optics, 2 runs (18 atoms, 49 k-points, spin-polarised): 3.6 min (1 k-point for the optics, 58 empty bands) and 10 min (159 empty bands, k·p interpolation between the k-points) on 16 vCPUs.", "Together these used 16 vCPU-hours."]}}